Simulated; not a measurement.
{"what": "the Ga 2p and N 1s XPS lines at a defect", "defect": "a vacancy of N", "place": "1.6 Å into the GaN from interface 1, the Ga face, (0001), of GaN under Al₀.₂₅Ga₀.₇₅N", "stack": "Al₀.₂₅Ga₀.₇₅N on GaN(0001)", "series": ["XPS lines: the N vacancy in a stack of Al₀.₂₅Ga₀.₇₅N on GaN(0001), by its depth at interface 1, the Ga face, (0001), of GaN under Al₀.₂₅Ga₀.₇₅N"], "model": "The clean cell has 320 atoms and is 12.7 × 11.0 Å in the plane. It repeats 13 Å of GaN and 13 Å of Al₀.₂₅Ga₀.₇₅N, with no vacuum. The cell is a coherent (0001) superlattice of 13 Å of GaN and 13 Å of Al₀.₂₅Ga₀.₇₅N, with GaN's r²SCAN lattice constant in the plane (a = 3.184 Å). The Al₀.₂₅Ga₀.₇₅N is stretched by 0.7%. An alloy is ordered, so that each site's four neighbours have their sublattice's mean composition, and its band edges differ somewhat from a random one's. The stack has no carriers to screen its interfaces' polarisation charges, so each layer has a field, and there is no electron gas. It was built from the ideal lattices, and r²SCAN relaxed its atoms and its period.", "method": "XPS binding energies by ΔSCF in VASP 6.6.1, with plane waves to 420 eV and PAW potentials, in the screened hybrid HSE06, the meta-GGA r²SCAN and the GGA PBEsol, each self-consistent. A binding energy is the total energy with one core electron taken from one atom, less the ground state's, with the atoms held. The valence electrons relax about the hole. The hole is spherical and has no spin, and the other core electrons are frozen, so there are no multiplets, spin–orbit splittings, satellites or widths. The structures were relaxed beforehand in our DFT code's HSE06. The runs have the one k-point (¼, ¼, ¼). The electron leaves the cell, and the hole's periodic images are removed by this study's own solution of Komsa and Pasquarello's model, with the layers' calculated optical permittivities. That leaves a lone hole at its nearest interface, with the thick layer on each side going on for ever, and with any layer of under 8.5 Å between them as it is. No layer has free carriers. The defect has the lowest form that a search found near its site, from starts that were built by rule or proposed by learned potentials. It's named as it was built, and its bonds show what it became. Only a few of the added and near atoms have a hole. Most near ones were picked for a bond to an added atom or for the largest change of their potential in our DFT code, so they aren't typical. Each charge has the spin that a search for lower electronic states found in our DFT code, and keeps it with the hole. Of the charges that stayed at the defect, those given are up to three that HSE06 has lowest as the Fermi level crosses the gap of GaN, with the one at its top, and the neutral one of a bare O vacancy. None under −4 was tried, and those over +4 only for some impurities and added protons. The defect's own images are removed by that model too, with static permittivities, and its cell is lined up with the clean stack at the far atoms. The PAW files are Al_GW, Ga_d and N. VASP's warning from BRMIX comes once, as a charged cell's run starts from neutral atoms' densities, and is harmless there. Where mixing didn't settle, a run went on by direct minimisation, and any error from FEXCP is that first try's.", "known_errors": "Against measurements, this study's HSE06 values (r²SCAN's at metals) were off on average by 0.32 eV (28.4%) in 55 shifts of atoms at interfaces or defects (with the right sign in 50 of the 51 of 0.3 eV or more), 0.33 eV (12.1%) in 16 shifts between layers (with the right sign in 16 of the 16 of 0.3 eV or more) and 0.42 eV (42% of a typical shift of 1 eV) in 38 lines counted from another element's or from a metal's Fermi level. Our marks are 25% with nine right signs in ten for each of the first two groups, and 0.5 eV for the third. By those, the first misses. Without GeO₂'s values, whose miss led us to change Ge's PAW file, the first group was 0.29 eV (26.6%) off, and the first misses. 49 more measured values have no calculated one. A measured peak's assignment to a bonding is itself often inferred, and some were measured on another shell, as Ga's and Ge's 3d. Of the shifts in the first two groups, Ga's 6 were 0.39 eV (55%) off, too small. As a test of the frozen core, HSE06's shifts between gas molecules were set against all-electron ΔSCF in PySCF: Ga 2p was, on average over 2 shifts, 0.08 eV (5%) too large; N 1s was, on average over 5 shifts, 0.07 eV (2%) off. In r²SCAN, a cell of twice the area moved six shifts in three clean stacks by up to 0.04 eV (4% of a shift of 1 eV), and a 4 × 4 mesh of k-points by up to 0.01. A shift between two layers includes this model's interface dipole. Its error can only be judged from the band offsets, which have the functional's own error too. Over this study's defects the size checks average 0.02, 0.03 and 0.07 eV at charges 0, ±1 and ±2 (about 9, 3 and 6% of the initial-state changes), though far-reaching forms have none. At ±3 and ±4, where few have one, the correction for the defect's images averages 0.4 eV (25%). No higher charge has one, so those are the least sure. ", "notes": ["An unpaired electron splits the lines of the atoms that it lies on, and the values are of the mean.", "A hole and its periodic images can pull an empty level under the filled ones, and the lowest state then has electrons in that level, which sudden photoemission need not put there. Where that happened or was likely, or the run didn't settle, the value is instead that of the state which direct minimisation reaches from the ground state's orbitals, with no empty bands, of which VASP warns. That is so in r²SCAN and PBEsol for Ga153 in charge +3."], "conventions": "A shift is positive where the binding energy is higher, and counts from a layer's mean line in the clean stack: Ga 2p and N 1s from that of the GaN. A mean line is that of the layer's regular inner atoms, with their mean initial state and the mean screening of up to three of them. A shift's initial-state part is that of the core's Kohn–Sham level in the ground state, and its final-state part is the rest, which comes from how the hole is screened. Each binding energy is calculated as a difference from the same line in a gas, and put on an absolute scale by the measured N 1s at 405.56 eV in NH₃ (as given in Huang, J. Chem. Theory Comput., 20, 7990, 2024). A shift uses no measured value. The valence edge of GaN is its bulk's, at the layer's middle in the clean stack, in each functional's own bands, and a crystal's includes spin–orbit coupling. Its distance from this cell's last filled level is our DFT code's, with r²SCAN's for PBEsol. A measurement from the Fermi level is higher by that level's height over the edge. An IAO charge is an atom's charge in our DFT code's intrinsic atomic orbitals, in HSE06, without the hole. Atoms keep their numbers in the clean stack. A depth counts from the plane that divides two layers, which an interface's own atoms can lie on either side of. Interface 1 is the Ga face, (0001), of GaN under Al₀.₂₅Ga₀.₇₅N. Interface 2 is the N face, (000-1), of GaN against Al₀.₂₅Ga₀.₇₅N. Added atoms follow the last. A change is an atom's binding energy with the defect, less its own in the clean stack. Places in Å count from the defect's centre, with z across the layers. A size check is what a cell of twice the area, relaxed again, would add to a line's initial-state part, going by the potential at that atom in our DFT code's HSE06. The values don't include it.", "mean_lines_of_the_clean_stack": [{"line": "Ga 2p", "layer": "GaN", "inner_atoms": 48, "of_which_a_hole_counts_in_the_mean": 1, "shift_eV": "the zero", "Ga 2p binding energy from the valence edge of GaN, less that of gaseous GaCl₃ from the vacuum, eV": {"HSE06": -11.14, "r²SCAN": -10.56, "PBEsol": -10.24}, "standard_deviation_of_their_initial_state_shifts_in_PBEsol_eV": 0.02, "slope_of_the_layer's_initial_state_shifts_along_z_in_PBEsol_eV_per_nm": 0.08, "part of the line that is screening by the other layers, in the continuum model, eV": 0.0}, {"line": "N 1s", "layer": "GaN", "inner_atoms": 48, "of_which_a_hole_counts_in_the_mean": 1, "shift_eV": "the zero", "N 1s binding energy from the valence edge of GaN, eV": {"HSE06": 395.25, "r²SCAN": 395.71, "PBEsol": 396.17}, "standard_deviation_of_their_initial_state_shifts_in_PBEsol_eV": 0.02, "slope_of_the_layer's_initial_state_shifts_along_z_in_PBEsol_eV_per_nm": 0.08, "part of the line that is screening by the other layers, in the continuum model, eV": 0.0}, {"line": "Ga 2p", "layer": "Al₀.₂₅Ga₀.₇₅N", "inner_atoms": 36, "of_which_a_hole_counts_in_the_mean": 1, "shift_eV": {"HSE06": 0.1, "r²SCAN": 0.1, "PBEsol": 0.1}, "Ga 2p binding energy from the valence edge of GaN, less that of gaseous GaCl₃ from the vacuum, eV": {"HSE06": -11.04, "r²SCAN": -10.46, "PBEsol": -10.14}, "standard_deviation_of_their_initial_state_shifts_in_PBEsol_eV": 0.02, "slope_of_the_layer's_initial_state_shifts_along_z_in_PBEsol_eV_per_nm": -0.09, "part of the line that is screening by the other layers, in the continuum model, eV": 0.0}, {"line": "N 1s", "layer": "Al₀.₂₅Ga₀.₇₅N", "inner_atoms": 48, "of_which_a_hole_counts_in_the_mean": 1, "shift_eV": {"HSE06": -0.06, "r²SCAN": -0.05, "PBEsol": -0.06}, "N 1s binding energy from the valence edge of GaN, eV": {"HSE06": 395.19, "r²SCAN": 395.66, "PBEsol": 396.1}, "standard_deviation_of_their_initial_state_shifts_in_PBEsol_eV": 0.03, "slope_of_the_layer's_initial_state_shifts_along_z_in_PBEsol_eV_per_nm": -0.09, "part of the line that is screening by the other layers, in the continuum model, eV": 0.0}], "the_same_atoms_in_the_clean_stack": [{"atom": "Ga153", "place": "1.0 Å into the GaN from interface 1", "bonds_angstrom": {"N133": 1.945, "N129": 1.945, "N142": 1.946, "N169": 1.961}, "iao_charge": 0.85, "Ga 2p shift, eV": {"HSE06": 0.07, "r²SCAN": 0.06, "PBEsol": 0.06}, "parts_of_PBEsol's_shift_eV": {"initial_state": 0.05, "final_state": 0.01}}, {"atom": "N176", "place": "1.0 Å into the Al₀.₂₅Ga₀.₇₅N from interface 1", "bonds_angstrom": {"Al180": 1.901, "Ga181": 1.956, "Ga187": 1.956, "Ga160": 1.961}, "iao_charge": -0.91, "N 1s shift, eV": {"HSE06": 0.01, "r²SCAN": 0.01, "PBEsol": -0.01}, "parts_of_PBEsol's_shift_eV": {"initial_state": -0.13, "final_state": 0.12}}], "with_the_defect": [{"charge": "+3", "net_spin_moment_mu_B": 0, "Fermi levels at which our DFT code's HSE06 has it lowest of the charges that stayed at the defect, in eV over the valence edge of GaN where that layer comes nearest, in a gap of 3.21 eV": [0.0, 0.45], "place": "1.6 Å into the GaN from interface 1", "atoms_with_a_hole": [{"atom": "Ga153", "which": "2.4 Å from the defect's centre", "place": "0.8 Å into the GaN from interface 1", "bonds_angstrom": {"N142": 1.861, "N129": 1.863, "N169": 1.872}, "bond_angles_degrees": [117, 119, 119], "iao_charge": 0.88, "Ga 2p shift, eV": {"HSE06": 2.03, "r²SCAN": 1.85, "PBEsol": 1.76}, "parts_of_PBEsol's_shift_eV": {"initial_state": 1.99, "final_state": -0.23}, "change_eV": {"HSE06": 1.96, "r²SCAN": 1.79, "PBEsol": 1.7}, "parts_of_PBEsol's_change_eV": {"initial_state": 1.94, "final_state": -0.24}, "size_check_eV": 0.02}, {"atom": "N176", "which": "3.2 Å from the defect's centre", "place": "1.0 Å into the Al₀.₂₅Ga₀.₇₅N from interface 1", "bonds_angstrom": {"Ga160": 1.872, "Al180": 1.942, "Ga181": 1.965, "Ga187": 2.005}, "iao_charge": -0.89, "N 1s shift, eV": {"HSE06": 1.41, "r²SCAN": 1.33, "PBEsol": 1.22}, "parts_of_PBEsol's_shift_eV": {"initial_state": 1.23, "final_state": -0.01}, "change_eV": {"HSE06": 1.4, "r²SCAN": 1.32, "PBEsol": 1.23}, "parts_of_PBEsol's_change_eV": {"initial_state": 1.36, "final_state": -0.13}, "size_check_eV": 0.02}], "near_atoms_angstrom": {"Ga145": [-1.94, -1.12, 0.75], "Ga160": [0.0, 2.24, 0.77], "Ga153": [1.94, -1.12, 0.77], "Ga117": [0.0, 0.0, -2.51], "N161": [-1.6, -0.92, 2.57], "N142": [3.18, 0.01, -0.02], "N139": [1.6, 2.75, -0.02], "N132": [-1.61, 2.76, -0.02], "N129": [1.58, -2.77, -0.02], "N141": [-3.2, 0.01, -0.02], "N176": [-0.03, 1.86, 2.6], "N169": [1.6, -0.96, 2.6], "N137": [-1.59, -2.78, -0.02], "N112": [0.0, 1.86, -2.61], "N105": [1.61, -0.93, -2.61], "N97": [-1.62, -0.94, -2.61], "Ga181": [0.0, 0.0, 3.22]}, "PBEsol's initial-state changes of the near atoms' lines, with no hole, eV": {"Ga145 2p": 1.93, "Ga160 2p": 1.92, "Ga153 2p": 1.94, "Ga117 2p": 1.72, "N161 1s": 1.33, "N142 1s": 1.28, "N139 1s": 1.26, "N132 1s": 1.25, "N129 1s": 1.26, "N141 1s": 1.26, "N176 1s": 1.36, "N169 1s": 1.36, "N137 1s": 1.26, "N112 1s": 1.14, "N105 1s": 1.15, "N97 1s": 1.15, "Ga181 2p": 1.16}}, {"charge": "+1", "net_spin_moment_mu_B": 0, "Fermi levels at which our DFT code's HSE06 has it lowest of the charges that stayed at the defect, in eV over the valence edge of GaN where that layer comes nearest, in a gap of 3.21 eV": [0.46, 3.07], "place": "1.6 Å into the GaN from interface 1", "atoms_with_a_hole": [{"atom": "Ga153", "which": "2.0 Å from the defect's centre", "place": "1.0 Å into the GaN from interface 1", "bonds_angstrom": {"N142": 1.929, "N129": 1.929, "N169": 1.939}, "bond_angles_degrees": [109, 111, 111], "iao_charge": 0.69, "Ga 2p shift, eV": {"HSE06": 0.67, "r²SCAN": 0.59, "PBEsol": 0.56}, "parts_of_PBEsol's_shift_eV": {"initial_state": 0.96, "final_state": -0.4}, "change_eV": {"HSE06": 0.61, "r²SCAN": 0.53, "PBEsol": 0.5}, "parts_of_PBEsol's_change_eV": {"initial_state": 0.91, "final_state": -0.41}, "size_check_eV": 0.01}, {"atom": "N176", "which": "3.2 Å from the defect's centre", "place": "1.0 Å into the Al₀.₂₅Ga₀.₇₅N from interface 1", "bonds_angstrom": {"Al180": 1.917, "Ga160": 1.94, "Ga181": 1.956, "Ga187": 1.974}, "iao_charge": -0.89, "N 1s shift, eV": {"HSE06": 0.4, "r²SCAN": 0.38, "PBEsol": 0.33}, "parts_of_PBEsol's_shift_eV": {"initial_state": 0.35, "final_state": -0.02}, "change_eV": {"HSE06": 0.39, "r²SCAN": 0.36, "PBEsol": 0.34}, "parts_of_PBEsol's_change_eV": {"initial_state": 0.48, "final_state": -0.14}, "size_check_eV": 0.01}], "near_atoms_angstrom": {"Ga145": [-1.6, -0.93, 0.63], "Ga160": [0.0, 1.85, 0.64], "Ga153": [1.6, -0.93, 0.65], "Ga117": [0.0, 0.0, -2.04], "N161": [-1.58, -0.92, 2.56], "N139": [1.58, 2.73, -0.01], "N142": [3.16, 0.0, -0.01], "N132": [-1.59, 2.74, -0.01], "N129": [1.58, -2.74, -0.01], "N112": [0.0, 1.83, -2.58], "N105": [1.59, -0.92, -2.58], "N137": [-1.58, -2.75, -0.01], "N141": [-3.17, 0.0, -0.01], "N97": [-1.59, -0.92, -2.58], "N176": [-0.03, 1.84, 2.58], "N169": [1.58, -0.95, 2.58], "Ga181": [0.0, 0.0, 3.23]}, "PBEsol's initial-state changes of the near atoms' lines, with no hole, eV": {"Ga145 2p": 0.91, "Ga160 2p": 0.9, "Ga153 2p": 0.91, "Ga117 2p": 0.98, "N161 1s": 0.47, "N139 1s": 0.46, "N142 1s": 0.47, "N132 1s": 0.46, "N129 1s": 0.46, "N112 1s": 0.51, "N105 1s": 0.52, "N137 1s": 0.45, "N141 1s": 0.46, "N97 1s": 0.51, "N176 1s": 0.48, "N169 1s": 0.48, "Ga181 2p": 0.33}}, {"charge": "0", "net_spin_moment_mu_B": 1, "hirshfeld_spins_in_dft's_HSE06": {"Ga117": 0.15, "Ga145": 0.12, "Ga153": 0.13, "Ga160": 0.14}, "Fermi levels at which our DFT code's HSE06 has it lowest of the charges that stayed at the defect, in eV over the valence edge of GaN where that layer comes nearest, in a gap of 3.21 eV": [3.08, 3.15], "place": "1.6 Å into the GaN from interface 1", "atoms_with_a_hole": [{"atom": "Ga153", "which": "1.9 Å from the defect's centre", "place": "0.9 Å into the GaN from interface 1", "bonds_angstrom": {"N142": 1.949, "N169": 1.963, "N129": 1.996}, "bond_angles_degrees": [105, 106, 111], "iao_charge": 0.62, "Ga 2p shift, eV": {"HSE06": -0.17, "r²SCAN": -0.18, "PBEsol": -0.16}, "parts_of_PBEsol's_shift_eV": {"initial_state": 0.39, "final_state": -0.55}, "change_eV": {"HSE06": -0.23, "r²SCAN": -0.25, "PBEsol": -0.22}, "parts_of_PBEsol's_change_eV": {"initial_state": 0.34, "final_state": -0.56}, "size_check_eV": -0.01}, {"atom": "N176", "which": "3.2 Å from the defect's centre", "place": "1.0 Å into the Al₀.₂₅Ga₀.₇₅N from interface 1", "bonds_angstrom": {"Al180": 1.892, "Ga187": 1.95, "Ga181": 1.952, "Ga160": 1.962}, "iao_charge": -0.9, "N 1s shift, eV": {"HSE06": -0.2, "r²SCAN": -0.19, "PBEsol": -0.2}, "parts_of_PBEsol's_shift_eV": {"initial_state": -0.13, "final_state": -0.07}, "change_eV": {"HSE06": -0.21, "r²SCAN": -0.21, "PBEsol": -0.19}, "parts_of_PBEsol's_change_eV": {"initial_state": -0.01, "final_state": -0.18}, "size_check_eV": 0.0}], "near_atoms_angstrom": {"Ga145": [-1.55, -0.9, 0.5], "Ga153": [1.57, -0.79, 0.68], "Ga160": [0.11, 1.76, 0.69], "Ga117": [-0.11, -0.07, -1.92], "N161": [-1.55, -0.9, 2.49], "N129": [1.57, -2.67, 0.02], "N132": [-1.52, 2.69, 0.02], "N112": [-0.01, 1.79, -2.56], "N105": [1.55, -0.91, -2.56], "N141": [-3.2, 0.0, -0.02], "N142": [3.2, 0.02, 0.0], "N137": [-1.6, -2.78, -0.02], "N139": [1.62, 2.78, 0.0], "Ga181": [0.01, 0.01, 3.22], "N169": [1.61, -0.95, 2.64], "N176": [-0.02, 1.87, 2.64], "N97": [-1.67, -0.96, -2.65]}, "PBEsol's initial-state changes of the near atoms' lines, with no hole, eV": {"Ga145 2p": 0.38, "Ga153 2p": 0.34, "Ga160 2p": 0.32, "Ga117 2p": 0.35, "N161 1s": 0.17, "N129 1s": 0.15, "N132 1s": 0.15, "N112 1s": 0.13, "N105 1s": 0.12, "N141 1s": 0.04, "N142 1s": 0.02, "N137 1s": 0.03, "N139 1s": 0.01, "Ga181 2p": -0.01, "N169 1s": 0.0, "N176 1s": -0.01, "N97 1s": -0.04}}, {"charge": "−1", "net_spin_moment_mu_B": 0, "Fermi levels at which our DFT code's HSE06 has it lowest of the charges that stayed at the defect, in eV over the valence edge of GaN where that layer comes nearest, in a gap of 3.21 eV": [3.15, 3.21], "place": "1.6 Å into the GaN from interface 1", "new_bonds_angstrom": {"Ga117–Ga145": 2.67, "Ga153–Ga160": 2.67}, "atoms_with_a_hole": [{"atom": "Ga153", "which": "1.8 Å from the defect's centre", "place": "0.9 Å into the GaN from interface 1", "bonds_angstrom": {"N142": 1.971, "N169": 1.989, "N129": 2.085, "Ga160": 2.669}, "iao_charge": 0.54, "Ga 2p shift, eV": {"HSE06": -0.79, "r²SCAN": -0.79, "PBEsol": -0.73}, "parts_of_PBEsol's_shift_eV": {"initial_state": -0.24, "final_state": -0.49}, "change_eV": {"HSE06": -0.86, "r²SCAN": -0.85, "PBEsol": -0.79}, "parts_of_PBEsol's_change_eV": {"initial_state": -0.29, "final_state": -0.5}, "size_check_eV": -0.03}, {"atom": "N176", "which": "3.3 Å from the defect's centre", "place": "1.1 Å into the Al₀.₂₅Ga₀.₇₅N from interface 1", "bonds_angstrom": {"Al180": 1.871, "Ga187": 1.93, "Ga181": 1.951, "Ga160": 1.989}, "iao_charge": -0.91, "N 1s shift, eV": {"HSE06": -0.74, "r²SCAN": -0.71, "PBEsol": -0.69}, "parts_of_PBEsol's_shift_eV": {"initial_state": -0.66, "final_state": -0.03}, "change_eV": {"HSE06": -0.75, "r²SCAN": -0.72, "PBEsol": -0.68}, "parts_of_PBEsol's_change_eV": {"initial_state": -0.53, "final_state": -0.15}, "size_check_eV": 0.0}], "near_atoms_angstrom": {"Ga145": [-1.51, -0.88, 0.36], "Ga153": [1.54, -0.64, 0.72], "Ga160": [0.22, 1.68, 0.73], "Ga117": [-0.2, -0.12, -1.83], "N161": [-1.53, -0.89, 2.44], "N129": [1.55, -2.61, 0.04], "N132": [-1.48, 2.66, 0.04], "N112": [-0.01, 1.76, -2.55], "N105": [1.51, -0.9, -2.55], "Ga181": [0.03, 0.02, 3.21], "N141": [-3.23, 0.0, -0.04], "N137": [-1.62, -2.81, -0.03], "N142": [3.25, 0.04, 0.0], "N139": [1.66, 2.82, 0.0], "N169": [1.64, -0.95, 2.69], "N176": [0.0, 1.9, 2.69], "N97": [-1.73, -1.0, -2.72]}, "PBEsol's initial-state changes of the near atoms' lines, with no hole, eV": {"Ga145 2p": -0.25, "Ga153 2p": -0.29, "Ga160 2p": -0.31, "Ga117 2p": -0.31, "N161 1s": -0.17, "N129 1s": -0.2, "N132 1s": -0.2, "N112 1s": -0.25, "N105 1s": -0.27, "Ga181 2p": -0.38, "N141 1s": -0.43, "N137 1s": -0.44, "N142 1s": -0.46, "N139 1s": -0.46, "N169 1s": -0.52, "N176 1s": -0.53, "N97 1s": -0.62}}], "agreement_of_the_functionals_on_the_changes": {"margin": 0.1, "all methods": {"on_each_atom's_sign": {"agree": 8, "disagree": 0}, "on_each_pair's_order": {"agree": 27, "disagree": 0, "too_close_to_tell": 1}}, "r²SCAN against HSE06": {"on_each_atom's_sign": {"agree": 8, "disagree": 0}, "on_each_pair's_order": {"agree": 27, "disagree": 0, "too_close_to_tell": 1}, "mean_difference": -0.0425, "mean_absolute_difference_as_percent_of_the_mean_size": 6.6, "mean_absolute_difference_in_changes_between_atoms_as_percent_of_their_mean_size": 6.2}, "PBEsol against HSE06": {"on_each_atom's_sign": {"agree": 8, "disagree": 0}, "on_each_pair's_order": {"agree": 27, "disagree": 0, "too_close_to_tell": 1}, "mean_difference": -0.0525, "mean_absolute_difference_as_percent_of_the_mean_size": 11.9, "mean_absolute_difference_in_changes_between_atoms_as_percent_of_their_mean_size": 11.8}}, "median minutes for one hole on 32 CPUs, with each functional starting from the last one's orbitals": {"PBEsol": 10.3, "r²SCAN": 8.1, "HSE06": 121.3}, "run_times": ["single points of the ground state in VASP, in PBEsol, then r²SCAN, then HSE06, 5 runs (319 to 320 atoms): 7,960 to 15,194 s each on 32 vCPUs (AMD EPYC, Intel Xeon).", "single points with a core hole in VASP, in PBEsol, then r²SCAN, then HSE06, 14 runs (319 to 320 atoms): 5,582 to 17,056 s each on 32 vCPUs (AMD EPYC, Intel Xeon).", "single points with a core hole in VASP, in PBEsol, then r²SCAN, 2 runs (319 atoms): 1,115 to 1,410 s each on 32 vCPUs (Intel Xeon).", "single points with a core hole and no empty bands in VASP, from PBEsol's ground state, in PBEsol, then r²SCAN (319 atoms): 3,126 s on 32 vCPUs (AMD EPYC)."]}